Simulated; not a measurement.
{"step": "AlH3(N(CH3)3)* → AlH3* + N(CH3)3*", "face": "Ir(111)", "about": "Part of a network of reactions for the thermal atomic layer deposition of Ir on itself. The slab was cut from the crystal at rev-vdW-DF2's lattice (a = 3.859 Å), and is 11.1 Å thick, with its lowest 67% of atoms held. In rev-vdW-DF2's tests of this slab with Cl, CO and an adatom, a finer k-mesh than the energies' moved an energy of adsorption by up to 0.02 eV (1.0%), a wider cell (where the site was the same) by 0.05 eV (2.3%), and more held layers by 0.06 eV (2.9%), where the percentages are of those energies' mean size.", "method": "Plane-wave PAW DFT in our DFT code. rev-vdW-DF2 made the structures and vibrations, from starts that learned potentials proposed, and r²SCAN+rVV10, optB88-vdW and RPBE are single points on those structures. optB88-vdW is close kin to rev-vdW-DF2, so their agreement shows little, and RPBE has no dispersion, so it binds large fragments too weakly. A star marks what is adsorbed. Each fragment is alone in its cell on a clean face, where a film that grows is crowded and rough. Energies are electronic, with no zero-point energy unless they say so. The slab is Ir96, with its lowest 64 atoms held, in a cell of 1.03 nm² by 32.5 Å, with a dipole correction. Its k-mesh is 2×2 shifted for structures and 3×3 shifted for energies, which are extrapolated from a Gaussian smearing of 0.2 eV. Each energy had a search for lower electronic states. rev-vdW-DF2's also tested for a magnet, and the other methods have spin only where it found one. Wavenumbers are with the slab held still, so by the reduced mass the stretch of a bond to one of its atoms is too low, by up to about half where that atom is much the lighter. Reactants and products are each at their lowest found, and apart, from runs that aren't among those timed here. For a metal complex that any cycle doses, a whole silane, H2, O2, O3 and N2O, that is only among the forms in which it lands from the gas. Free molecules and solids were relaxed in rev-vdW-DF2 too, in cells and meshes of their own, and each method has one cutoff for them and the slab. Atoms count as bonded within 1.22 times the sum of their covalent radii plus 0.1 Å, and hollows of different stacking aren't told apart.", "search": "The learned potential PET-MAD began 18 scans and 40 guesses with the bonds half made, and refined the lowest, which it also tried at 24 other places. Another learned potential climbed from 32 copies of the lowest tops. DFT tried 1 of the lowest paths, and a lower one may exist. Moves between sites and conformers are taken to be faster than the step. One calculator jumped between all these structures, which is the likely cause of any warning on its trajectory's energy.", "known_errors": ["Against 15 barriers of small molecules on Ru, Rh, Ir and NiAl, derived from measurements (three are those of functionals that match molecular beams, one of them RPBE), the mean absolute error was 0.41 eV (46% of the mean size) in rev-vdW-DF2, 0.50 (55%) in r²SCAN+rVV10, 0.35 (39%) in optB88-vdW and 0.16 (18%) in RPBE. On average rev-vdW-DF2 put the 7 from the gas 0.56 eV (77%) too low, the 5 splittings on the surface 0.29 eV (31%) too low and the 3 recombinations 0.28 eV (22%) too high. In rev-vdW-DF2, 29 differences between them of over 0.2 eV (0.87 on average) were 58% off, and 86% had the right sign. So rev-vdW-DF2 missed our pass mark (0.2 eV and 25%, with differences under 50% off and 85% right in sign). RPBE met it. Trends between faces are barely tested. No measured case had a halogen, a precursor or a large ligand, or was on Mo or a silicide.", "In all 26 whole reactions that were checked against tabulated enthalpies (of metal halides, carbonyls and RuO₄), all four methods put the way from the gaseous precursor to the film too far uphill, by a mean 1.6 to 1.9 eV a molecule (47% to 57% of the mean size). Their spread doesn't show this error, and how it's shared among the steps is unknown.", "A random 162 steps were searched again on PET-MAD alone, about three times as hard and from another seed. In rev-vdW-DF2 its top was over 0.1 eV lower (about 14% of a typical barrier) in 24, and that much higher in 11. Only 10 of the lower ones were converged saddles that lead to the products, and those were at most 0.5 eV lower.", "As a test of the program alone, VASP made r²SCAN+rVV10 single points on the same structures for 1099 steps of smaller fragments without spin. Its barriers differed from our DFT code's by a mean 0.004 eV (0.6% of their mean size), and by at most 0.03."], "outcome": "On the lowest proposed path DFT couldn't converge this step's saddle, so the barrier is only an estimate, which may be too high or too low. The top is no stationary point: DFT relaxed it with its reacting coordinates held where PET-MAD's path was highest, and with springs on any other bond within the adsorbate that was about to part. ", "reaction_energy_eV": {"rev-vdW-DF2": 0.21, "r²SCAN+rVV10": 0.28, "optB88-vdW": 0.15, "RPBE": 0.62, "range": "0.47 eV, 149% of their mean size (0.13 eV without RPBE)", "signs": "agree"}, "in_rev-vdW-DF2": {"apart": {"AlH3(N(CH3)3)*": "Al to 3 Ir; H to 1 Ir (×3)", "AlH3*": "Al to 3 Ir; H to 1 Ir (×2)", "N(CH3)3*": "N to 1 Ir"}, "at_the_top": {"bonds_to_the_slab_Å": {"Al1–Ir(s)": [2.44, 2.44, 2.46], "H15–Ir(s)": [1.68], "H16–Ir(s)": [1.68], "H17–Ir(s)": [1.68]}, "own_bonds_Å": {"C2–N6": 1.45, "N6–C7": 1.45, "N6–C11": 1.45, "Al1–H15": 1.89, "Al1–H16": 1.89, "Al1–H17": 1.89}, "bader_charge_e": 0.94, "bader_charges_e": {"Al1": 1.8, "C2": 0.34, "N6": -0.98, "C7": 0.34, "C11": 0.35}, "work_function_eV": {"clean": 5.75, "with_it": 4.59}, "d_band_centre_of_the_bonded_atoms_when_clean_eV": -2.13, "moment_of_the_cell_μB": 0.45, "largest_move_of_a_slab_atom_Å": 0.16, "wavenumbers_cm-1": "3i 34 58 60 63 69 199 218 234 237 253 288 312 327 345 376 411 419 670 717 750 817 1033 1034 1035 1074 1080 1138 1266 1267 1379 1388 1402 1411 1420 1422 1437 1444 1456 1675 1700 1711 2804 2810 2822 2849 2879 2966 2994 2999 3014"}}, "doubts": ["Some of these results are doubtful; see the notes after them."], "notes_on_the_results": {"doubts": ["On PET-MAD the molecule broke as it landed in 40 of 112 tries, so it probably also has a faster way to split than this one."]}, "run_times": ["a search for a fragment's poses with the learned potential PET-MAD (113 atoms): 2,632 s on 16 vCPUs (Intel Xeon).", "a search for a step's saddles with the learned potential PET-MAD (113 atoms): 2,803 s on 16 vCPUs (AMD EPYC).", "rev-vdW-DF2 search for a saddle and its ends in our DFT code, with the learned potential PET-MAD choosing the steps (113 atoms): 4,442 s on 16 vCPUs (Intel Xeon).", "rev-vdW-DF2 relaxation of a slab in our DFT code (96 atoms): 58 s on 16 vCPUs (AMD EPYC).", "rev-vdW-DF2 single point on a slab in our DFT code, with a search for lower electronic states, 3 runs (96 to 113 atoms): 35 to 830 s each on 16 vCPUs (AMD EPYC).", "r²SCAN+rVV10 single point on a slab in our DFT code, with a search for lower electronic states (96 atoms): 256 s on 16 vCPUs (AMD EPYC).", "optB88-vdW single point on a slab in our DFT code, with a search for lower electronic states (96 atoms): 82 s on 16 vCPUs (AMD EPYC).", "RPBE single point on a slab in our DFT code, with a search for lower electronic states (96 atoms): 69 s on 16 vCPUs (AMD EPYC).", "searches for saddles and their ends with a learned potential, and not DFT (113 atoms): 30 s on one shared H100.", "r²SCAN+rVV10 single point on a slab in our DFT code, with a search for lower electronic states (113 atoms): 2,585 s on 32 vCPUs (AMD EPYC).", "optB88-vdW single point on a slab in our DFT code, with a search for lower electronic states (113 atoms): 489 s on 32 vCPUs (Intel Xeon).", "RPBE single point on a slab in our DFT code, with a search for lower electronic states (113 atoms): 426 s on 32 vCPUs (AMD EPYC).", "rev-vdW-DF2 force constants of an adsorbate by finite differences in our DFT code, 3 runs (113 atoms): 860 to 3,435 s each on 16 vCPUs (AMD EPYC, Intel Xeon)."]}